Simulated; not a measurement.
{"formula": "Ca2GeBr6", "space_group": "P-31m", "property": "effective masses", "method": {"name": "r²SCAN+rVV10 without spin–orbit coupling or phonons, as the bare bands' conductivity masses, averaged over each edge's carriers at 300 K", "program": "The DFT code and BoltzTraP2 26.3.1", "known_error": "In our tests against HSE06 with spin–orbit coupling, r²SCAN's mean masses were 8% off for the electrons of 12 semiconductors and 13% off for the holes of nine, which were mostly too light."}, "notes": ["A carrier's mass is the harmonic mean over directions.", "The distance to the next band is the least at one k-point, among the states within 0.1 eV of the edge.", "The remaining notes are on the crystal's structure and ground state.", "The gap of a halide in r²SCAN+rVV10 is typically 25 to 35% too narrow, by our tests."], "values": {"electron_mass_mₑ": 1.5, "electron_masses_by_direction_mₑ": {"in the ab plane": 1.3, "along c": 2.1}, "electron_density_of_states_mass_mₑ": 1.3, "effective_density_of_conduction_states_at_300_K_per_cm3": 3.9e+19, "conduction_bottom_at": "A", "distance_to_the_next_conduction_band_eV": 0.17, "hole_mass_mₑ": 1.4, "hole_masses_by_direction_mₑ": {"in the ab plane": 1.8, "along c": 1.0}, "hole_density_of_states_mass_mₑ": 1.4, "effective_density_of_valence_states_at_300_K_per_cm3": 4.2e+19, "valence_top_at": "A", "distance_to_the_next_valence_band_eV": 1.2}, "structure": {"cell": {"a": 7.189, "c": 6.266}, "sites": [["Ca", "2c", "1/3", "2/3", 0], ["Ge", "1a", 0, 0, 0], ["Br", "6k", 0.3263, 0, 0.2505]], "relaxed_in": "r²SCAN+rVV10", "starting_structure": "a calculated one from the Alexandria database"}, "ground_state": {"method": "r²SCAN+rVV10", "program": "dft", "energy_above_hull_meV_per_atom": 6, "magnetic_order": "none"}, "run_times": {"this_property": ["r²SCAN+rVV10 single point with band energies (9 atoms, 4×4×4 k-mesh, bands at 37 k-points): 15 s on 4 vCPUs (Intel Xeon).", "r²SCAN+rVV10 single point with band energies, 4 runs (9 atoms, 4×4×4 k-mesh): from 7 s (bands at 188 k-points) to 17 s (bands at 320 k-points) on 16 vCPUs (Intel Xeon), summing to 49 s.", "BoltzTraP2, band interpolation and Boltzmann transport (9 atoms, 4 bands, 417 irreducible k-points): 5 s on 4 vCPUs (AMD EPYC).", "Together these used 14 vCPU-minutes."]}}